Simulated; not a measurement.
{"formula": "C15H12O2S", "space_group": "P-1", "property": "refractive index and optical absorption", "method": {"name": "r²SCAN+rVV10 by independent particles, moved to HSE06's gap, without excitons, local fields, phonons or spin–orbit coupling", "program": "dft", "known_error": "In our tests on three crystals of molecules or rare-gas atoms the refractive index was 6 to 9% too high, partly because their relaxed cells are denser than the measured ones."}, "notes": ["Local fields, which are strong in a molecule or a molecular ion, would lower the index most along its bonds, and can halve the birefringence, though they hardly changed a carbonate's.", "The onsets rest on HSE06's gap, which is too narrow in such crystals, and leave out excitons, which lower a real edge and so take back much of that error, or reverse it. In our two tests, that gap lay 0.3 and 0.4 eV above the measured edge of absorption.", "Coordinates of k are in the reciprocal axes of the conventional cell.", "The remaining notes are on the crystal's structure and ground state.", "In a crystal of molecules, the gap in r²SCAN+rVV10 was typically 35 to 45% narrower than by G₀W₀ in our tests."], "structure": {"cell": {"a": 7.892, "b": 9.207, "c": 9.581, "alpha": 113.85, "beta": 110.36, "gamma": 93.81}, "sites": [["C", "2i", 0.0024, 0.112, 0.3553], ["C", "2i", 0.0352, 0.7564, 0.5307], ["C", "2i", 0.106, 0.9261, 0.185], ["C", "2i", 0.1122, 0.0448, 0.7182], ["C", "2i", 0.1413, 0.0901, 0.2883], ["C", "2i", 0.1891, 0.7882, 0.4998], ["C", "2i", 0.1935, 0.6665, 0.0618], ["C", "2i", 0.1955, 0.8272, 0.0849], ["C", "2i", 0.2256, 0.3663, 0.2677], ["C", "2i", 0.2662, 0.0794, 0.6895], ["C", "2i", 0.2703, 0.5682, 0.959], ["C", "2i", 0.277, 0.8869, 0.0042], ["C", "2i", 0.3028, 0.9463, 0.5782], ["C", "2i", 0.3493, 0.6278, 0.8772], ["C", "2i", 0.353, 0.7877, 0.9011], ["H", "2i", 0.0543, 0.3657, 0.5329], ["H", "2i", 0.1092, 0.3923, 0.3024], ["H", "2i", 0.1305, 0.6199, 0.1241], ["H", "2i", 0.1765, 0.3009, 0.1319], ["H", "2i", 0.2246, 0.6896, 0.4139], ["H", "2i", 0.2666, 0.4438, 0.9412], ["H", "2i", 0.2737, 1.009, 0.0168], ["H", "2i", 0.333, 0.4773, 0.3192], ["H", "2i", 0.3513, 0.2023, 0.7467], ["H", "2i", 0.4034, 0.5484, 0.7925], ["H", "2i", 0.4097, 0.8339, 0.8348], ["H", "2i", 0.4218, 0.9654, 0.5506], ["O", "2i", 0.0496, 0.1574, 0.8215], ["O", "2i", 0.4122, 0.3336, 0.5398], ["S", "2i", 0.3404, 0.2398, 0.3529]], "relaxed_in": "r²SCAN+rVV10", "starting_structure": "a measured one from the Crystallography Open Database"}, "values": {"refractive_index_at_long_wavelengths": 1.88, "electronic_permittivity": 3.52, "refractive_index_at_589_nm": 1.96, "refractive_index_at_589_nm_by_polarisation": {"at 48° from c": 1.63, "at 36° from b": 1.95, "at 45° from a": 2.24}, "birefringence_at_long_wavelengths": 0.487, "birefringence_at_589_nm": 0.605, "abbe_number": 13, "onset_of_direct_absorption_at_1_per_μm_eV": 3.78, "onset_above_band_gap_eV": 0.07, "onset_of_direct_absorption_at_10_per_μm_eV": 3.8, "direct_absorption_at_589_nm_per_μm": 0, "efficiency_of_an_ideal_solar_cell_0.5_μm_thick_by_direct_absorption_percent": 0.3}, "ground_state": {"method": "r²SCAN+rVV10", "program": "dft", "energy_above_hull_meV_per_atom": 219, "magnetic_order": "none"}, "notes_on_the_results": {"notes": ["Every transition is moved up by 0.70 eV, which makes the least direct gap 3.78 eV, as in HSE06. The band gap in HSE06 is 3.70 eV, and without phonons nothing is absorbed between the two.", "The transition across r²SCAN+rVV10's least direct gap, at a point near k = (−0.35, 0.44, 0.13), is weak: its Kane energy 2|p|²/m is 0.32 eV, as a mean over polarisations. The first transition at that point whose mean Kane energy is 1 eV or more lies 0.13 eV higher. But absorption is strong just above that gap, so the transition across the least direct gap doesn't describe the edge.", "Some polarisation reaches 1 per μm at 3.78 eV, and at 3.96 eV all of them do, a spread of 0.19 eV. The first polarisation lies at 46° from a and the last at 53° from a, 89° apart.", "Up to 11 eV, the mean ε₂, smoothed by 0.1 eV, has peaks of 5.8 at 4.0 eV, 2.9 at 5.5 eV, 4.4 at 6.2 eV and 1.5 at 7.7 eV."]}, "run_times": {"this_property": ["HSE06 single point with band energies (60 atoms, 12 k-points, bands at 8 k-points): 53 s on 16 vCPUs (Intel Xeon).", "r²SCAN+rVV10 single point with independent-particle optics (60 atoms, 36 k-points, 232 bands, k·p interpolation between the k-points): 60 s on 16 vCPUs (Intel Xeon).", "r²SCAN+rVV10 single point with independent-particle optics (60 atoms, 36 k-points, 1 k-point for the optics, 84 empty bands): 50 s on 16 vCPUs (Intel Xeon).", "Together these used 43 vCPU-minutes."]}}